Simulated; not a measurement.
{"formula": "Na5(CN2)3", "space_group": "Im-3m", "property": "magnetic ground state among collinear orders", "method": {"name": "r²SCAN", "program": "dft", "known_error": "On metals with no moment on V to Ni or in an f shell in our tests, it told rightly whether a magnet has a net moment or is an antiferromagnet in 4 of 7, gave moments to 7 of 18 that have no magnetic order, and made weak magnets' moments several times too large. Its competing phases and elements may have used one too. Put on one zero, their energies agreed within 0.13 meV per atom in nine of ten, but about one magnetic run in fifty ended in another state."}, "notes": ["The moments are spins alone, and a site's is that within a sphere whose radius is about 0.4 of its atom's shortest bond.", "Without a U, r²SCAN can turn an insulating salt or complex with moments into a metal."], "caution": "Some of these results are doubtful; see the notes after them.", "values": {"magnetic_order": "ferromagnetic", "kind_of_order_is_decided_in_this_method": false, "net_moment_μB_per_formula_unit": 1.0, "magnetisation_T": 0.063, "site_moments_μB": {"N": 0.08}, "spin_polarisation_at_fermi_level_percent": -100, "whole_band_gap_of_the_insulating_spin_eV": 4.14, "list_of_orders": [{"order": "parallel spins", "energy_meV_per_magnetic_atom": 0}, {"order": "no moments", "energy_meV_per_magnetic_atom": 8.5}]}, "structure": {"cell": {"a": 7.163}, "sites": [["Na", "2a", 0, 0, 0], ["Na", "8c", 0.25, 0.25, 0.25], ["C", "6b", 0, 0.5, 0.5], ["N", "12e", 0.3285, 0, 0]], "relaxed_in": "r²SCAN", "starting_structure": "a calculated one from the Materials Project"}, "ground_state": {"method": "r²SCAN", "program": "dft", "energy_above_hull_meV_per_atom": 70}, "notes_on_the_results": {"notes": ["By their coarse meshes of k-points, the list's energies can be several meV off.", "The polarisation is averaged over about 0.1 eV, and is negative since it favours the minority spin.", "The magnetic order is undecided, since no order with opposed spins was tried. The values are for parallel spins. DFT often gives a metal weak moments that the real one lacks, so this one's may not be real.", "This is the lowest state found from two collinear starts. The list's distances and energies, per N, are from rougher runs with fewer k-points, on the structure relaxed from parallel spins. With the full k-points, and relaxed only where that promised a gain, the best other state lies 9.3 meV per N higher.", "It is a half-metal, with its gap in the majority spin."]}}